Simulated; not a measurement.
{"material": "amorphous Al₆₀Mg₃₃Si₇ oxide", "family": "amorphous high-κ oxides", "design": {"base": "Al", "second": "Mg", "second_percent": 33, "third": "Si", "third_percent": 7, "fourth": null, "fourth_percent": 0, "nitrogen": 0}, "nominal_atomic_percent": {"Al": 25.32, "Mg": 13.92, "O": 57.81, "Si": 2.95}, "method": "One cell of this glass, which learned potentials quenched from the melt and DFT then relaxed. One cell's values scatter about the glass's. Springs kept the hot anions from pairing. So fast a quench leaves more disorder than a real glass has, and the composition may really crystallise or unmix. VASP then calculated the cells in r²SCAN+rVV10 at one k-point, without spin. A cell counts as relaxed if no force is over 0.15 eV/Å. A learned potential proposes how the ions follow a strain or a field, and directions in which it slides are pinned. That can leave one cell's modulus a fifth too high. The moduli are Voigt's averages, an upper bound. Neighbours are counted within 1.32 times the cation's usual distance to its three nearest anions, and their means are over the cations. The mean bond length averages each kind of bond's median. The formation energy is from the elements' crystals and molecules, whose runs had their own cutoff and k-meshes, with no correction. The electrons' responses are plain r²SCAN's. The spectrum is of independent electrons on a finer mesh, with the empty bands raised by HSE06's shift. Tauc's line is fitted where α is 30,000 to 200,000 per cm, and no gap is given where it ends well below the cells' lowest transitions. The index is at 633 nm, from ε∞ in a finite field, with that spectrum's dispersion.", "check_against_measurements": {"summary": "Against measurements on dense films and bulk glasses of oxides and oxynitrides, this method's mean error, and its root-mean-square error in a change, were: density 1% low and 5% (45 cases); Young's modulus 18% low and 21% (29 cases); index 1% high and 3% (34 cases); dielectric constant κ 3% low and 37% (76 cases); Tauc gap 13% low and 23% (31 cases, and 1 with no value). Over amorphous materials of all sorts, they were 1% high and 2% for 50 bond lengths, and 1% high and 13% for 53 coordination numbers. No formation energy or thermal conductivity was compared.", "properties": {"density": {"bar": "met", "least_change_taken_as_resolved": "12%"}, "Young's modulus": {"bar": "missed, with an error in a change of 21% (23% among films), against a bar of 11% and 64% for predicting no change", "least_change_taken_as_resolved": "26%"}, "refractive index": {"bar": "missed, with an error in a change of 4.1% among films, against a bar of 3.5% and 19% for predicting no change", "least_change_taken_as_resolved": "7%"}, "dielectric constant κ": {"bar": "missed, with an error in a change of 37% (45% among films), against a bar of 15% and 90% for predicting no change", "least_change_taken_as_resolved": "57%"}, "Tauc gap": {"bar": "missed, with an error in a change of 23%, against a bar of 9% and 39% for predicting no change", "least_change_taken_as_resolved": "26%"}, "mean bond length": {"bar": "missed, with an error in a change of 2.7% among films, against a bar of 2% and 22% for predicting no change", "least_change_taken_as_resolved": "4%"}, "mean coordination number": {"bar": "missed, with an error in a change of 13% (15% among films), against a bar of 10% and 69% for predicting no change", "least_change_taken_as_resolved": "17%"}}}, "atoms_in_the_cell": {"Al": 26, "Mg": 14, "O": 59, "Si": 3}, "density_g_per_cm3": 3.172, "youngs_modulus_gpa": 158.094, "mean_coordination": 4.744, "mean_bond_length_angstrom": 1.88, "formation_energy_ev_per_atom": -3.138, "static_dielectric_constant": 9.448, "refractive_index": 1.678, "tauc_gap_ev": 5.319, "bulk_modulus_gpa": 111.465, "shear_modulus_gpa": 62.556, "electronic_dielectric_constant": 2.772, "hse06_gap_between_levels_at_gamma_ev": 5.43, "failures": [], "structure_from_the_learned_potential": {"cubic_cell_side_angstrom": 10.277, "positions_angstrom": {"Al": [[10.218, 0.206, 5.281], [7.206, 6.993, 10.036], [3.461, 9.453, 2.894], [9.799, 8.042, 8.474], [6.503, 10.139, 2.022], [1.623, 4.098, 5.689], [8.399, 9.829, 0.184], [6.77, 4.373, 7.715], [1.355, 7.246, 1.462], [8.659, 2.359, 6.571], [4.813, 9.669, 10.237], [8.966, 4.116, 1.38], [3.305, 6.567, 4.326], [7.816, 9.677, 6.434], [9.647, 4.958, 8.509], [6.085, 6.041, 2.537], [1.185, 1.811, 7.742], [4.582, 0.045, 6.69], [1.889, 6.727, 8.976], [6.012, 4.085, 0.059], [8.467, 4.585, 4.487], [0.143, 6.066, 3.738], [8.176, 6.731, 6.248], [5.568, 8.142, 4.966], [3.922, 5.729, 6.88], [9.905, 1.638, 0.114]], "Mg": [[8.243, 7.662, 2.873], [6.189, 3.042, 2.606], [1.273, 2.252, 2.86], [6.72, 1.246, 8.865], [4.662, 8.135, 8.156], [1.885, 9.706, 10.141], [8.736, 1.355, 3.224], [3.29, 4.894, 2.016], [5.592, 4.759, 4.983], [4.212, 6.805, 0.049], [6.592, 1.386, 4.926], [1.525, 4.099, 9.961], [4.05, 2.909, 7.744], [0.189, 9.489, 2.36]], "O": [[7.023, 8.069, 6.333], [2.365, 3.033, 4.4], [5.017, 4.366, 6.883], [7.348, 1.162, 6.893], [4.467, 5.546, 3.466], [4.964, 2.835, 1.113], [9.739, 2.457, 1.688], [2.636, 5.559, 5.705], [3.323, 0.827, 3.564], [5.185, 10.248, 8.328], [0.059, 10.251, 0.55], [4.896, 9.429, 1.864], [9.076, 6.506, 7.777], [1.264, 7.844, 7.645], [9.761, 4.728, 10.254], [8.428, 8.263, 9.656], [1.108, 5.249, 8.393], [9.463, 4.805, 2.9], [3.897, 1.545, 6.176], [5.11, 5.402, 1.04], [6.009, 3.07, 8.784], [8.927, 6.664, 4.64], [5.694, 9.92, 5.391], [9.297, 9.255, 7.272], [3.42, 8.584, 9.751], [8.582, 3.683, 7.746], [6.895, 4.724, 3.518], [4.836, 6.754, 5.822], [0.742, 7.734, 9.989], [1.755, 0.152, 8.046], [8.229, 9.544, 2.003], [3.805, 8.251, 4.117], [3.503, 8.944, 6.787], [6.803, 1.252, 2.994], [2.377, 6.03, 0.549], [1.3, 9.462, 5.538], [3.437, 0.795, 0.287], [6.51, 0.093, 0.266], [7.35, 3.62, 1.08], [8.241, 2.79, 4.876], [0.289, 0.743, 3.603], [3.32, 3.282, 9.465], [0.721, 2.387, 9.308], [7.349, 5.146, 6.089], [2.382, 3.119, 1.485], [6.394, 7.562, 3.541], [2.079, 8.876, 1.92], [3.616, 6.405, 8.42], [8.506, 10.216, 4.885], [10.185, 7.492, 2.51], [6.819, 5.446, 9.153], [10.229, 1.584, 6.466], [1.895, 6.175, 3.195], [5.745, 7.912, 9.767], [2.103, 3.12, 7.05], [8.523, 1.079, 9.536], [7.439, 6.567, 1.434], [0.081, 4.695, 5.158], [5.09, 2.782, 4.348]], "Si": [[3.663, 2.027, 4.594], [1.903, 9.172, 6.982], [3.538, 2.391, 0.512]]}}, "structure_relaxed_by_dft": {"cubic_cell_side_angstrom": 10.272, "positions_angstrom": {"Al": [[10.222, 0.226, 5.262], [7.203, 6.99, 10.032], [3.454, 9.446, 2.894], [9.791, 8.035, 8.478], [6.49, 10.107, 2.029], [1.623, 4.097, 5.697], [8.399, 9.827, 0.185], [6.763, 4.376, 7.714], [1.349, 7.248, 1.452], [8.651, 2.357, 6.572], [4.808, 9.658, 10.225], [8.951, 4.125, 1.377], [3.305, 6.557, 4.33], [7.821, 9.668, 6.424], [9.645, 4.954, 8.504], [6.092, 6.037, 2.533], [1.183, 1.811, 7.735], [4.584, 0.045, 6.685], [1.895, 6.729, 8.966], [6.001, 4.082, 0.061], [8.474, 4.576, 4.486], [0.151, 6.06, 3.739], [8.174, 6.723, 6.246], [5.563, 8.136, 4.957], [3.926, 5.719, 6.88], [9.894, 1.648, 0.106]], "Mg": [[8.246, 7.653, 2.87], [6.185, 3.035, 2.609], [1.209, 2.329, 2.866], [6.712, 1.242, 8.868], [4.664, 8.129, 8.153], [1.886, 9.709, 10.134], [8.717, 1.326, 3.208], [3.292, 4.887, 2.023], [5.6, 4.757, 4.978], [4.209, 6.805, 0.056], [6.582, 1.386, 4.926], [1.532, 4.102, 9.944], [4.05, 2.903, 7.744], [0.197, 9.49, 2.361]], "O": [[7.024, 8.062, 6.318], [2.361, 3.038, 4.398], [5.023, 4.356, 6.875], [7.341, 1.16, 6.883], [4.473, 5.545, 3.465], [4.952, 2.841, 1.126], [9.713, 2.46, 1.682], [2.638, 5.554, 5.705], [3.34, 0.815, 3.567], [5.181, 10.243, 8.329], [0.061, 10.258, 0.554], [4.88, 9.407, 1.852], [9.07, 6.498, 7.777], [1.262, 7.841, 7.639], [9.76, 4.719, 10.247], [8.423, 8.256, 9.661], [1.108, 5.252, 8.385], [9.475, 4.796, 2.895], [3.899, 1.544, 6.169], [5.106, 5.401, 1.044], [6.003, 3.067, 8.783], [8.93, 6.656, 4.642], [5.692, 9.909, 5.385], [9.281, 9.248, 7.289], [3.408, 8.575, 9.737], [8.577, 3.682, 7.744], [6.905, 4.723, 3.515], [4.841, 6.744, 5.819], [0.739, 7.733, 9.982], [1.757, 0.157, 8.037], [8.233, 9.542, 2.008], [3.805, 8.237, 4.109], [3.505, 8.94, 6.785], [6.784, 1.235, 2.997], [2.374, 6.027, 0.549], [1.291, 9.461, 5.53], [3.432, 0.793, 0.285], [6.508, 0.086, 0.274], [7.338, 3.618, 1.083], [8.23, 2.781, 4.875], [0.294, 0.768, 3.591], [3.325, 3.292, 9.465], [0.722, 2.393, 9.299], [7.347, 5.138, 6.086], [2.362, 3.121, 1.487], [6.396, 7.565, 3.527], [2.076, 8.873, 1.917], [3.619, 6.402, 8.417], [8.515, 10.202, 4.875], [10.184, 7.489, 2.515], [6.804, 5.447, 9.15], [10.224, 1.589, 6.457], [1.898, 6.161, 3.194], [5.741, 7.91, 9.768], [2.11, 3.115, 7.05], [8.516, 1.078, 9.523], [7.451, 6.553, 1.43], [0.076, 4.674, 5.156], [5.086, 2.791, 4.345]], "Si": [[3.659, 2.028, 4.585], [1.902, 9.168, 6.974], [3.528, 2.391, 0.52]]}}, "run_times": ["melt and quench on the learned potential PET-MAD-S 1.6 (with VASP's single points, to correct its pressure), 6 runs (97 to 102 atoms): 2,749 to 6,643 s each on 4 vCPUs (AMD EPYC, Intel Xeon).", "r²SCAN+rVV10 relaxation in VASP, 6 runs (97 to 102 atoms): 281 to 419 s each on 16 vCPUs (AMD EPYC).", "r²SCAN response to a field in VASP, 4 runs (97 to 102 atoms): 435 to 976 s each on 16 vCPUs (AMD EPYC, Intel Xeon).", "r²SCAN+rVV10 force constants in VASP, 4 runs (97 to 102 atoms): 394 to 580 s each on 16 vCPUs (AMD EPYC).", "r²SCAN+rVV10 elastic constants in VASP, 6 runs (97 to 102 atoms): 552 to 990 s each on 16 vCPUs (AMD EPYC, Intel Xeon).", "HSE06 levels in VASP, 4 runs (97 to 102 atoms): 69 to 147 s each on 16 vCPUs (AMD EPYC, Intel Xeon).", "r²SCAN optical spectrum in VASP, 4 runs (97 to 102 atoms): 422 to 724 s each on 16 vCPUs (AMD EPYC)."]}